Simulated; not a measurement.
{"material": "amorphous Ge₀.₉Tb₀.₁O₁.₉₅ on GaN", "family": "amorphous insulators on GaN and silicon carbide", "design": {"channel": "GaN", "host": "Ge", "guest": "Tb", "share": 0.1, "nitrogen": 0}, "what": "one periodic stack of amorphous Ge₀.₉Tb₀.₁O₁.₉₅ and GaN(0001), with two interfaces", "formula": "Ga120Tb4Ge36H18N120O87", "method": "Quenched from the melt with the learned potential PET-MAD, and partly relaxed in r²SCAN (our DFT code) with the channel's inner planes held. The barriers use this stack's line-up, HSE06 edges for the channel, and dielectric-dependent PBE0 edges for the vibrating glass. The channel is two mirrored halves, whose backs are capped with hydrogen and face each other across a gap.", "check_against_measurements": {"summary": "Barriers for holes were compared with 18 photoemission values from three groups, mostly of simple oxides on GaN. A change of insulator within one group's values was 0.63 eV off, against 1.03 eV for predicting no change, but among the metal oxides alone it was hardly better than predicting no change. Barriers for electrons failed the same check (1.6 eV off, no better than no change), and oxynitrides, the interface's own dipole and the other properties are unchecked.", "properties": {"barrier for holes": {"bar": "missed, with an error in a change of 0.63 eV, where 0.5 was allowed and predicting no change gives 1.03", "least_change_taken_as_resolved": "0.65 eV"}}, "failed": {"barrier for electrons": "an error in a change of 1.63 eV, against a bar of 0.50 and 1.60 for predicting no change"}}, "known_limit": "Against 12 measured cases on GaN and SiC, ten of this method's conduction edges were within about 0.8 eV, as often high as low. MgO's was about 3 eV too low, and that of an oxide of Al and Ti 1.5 eV too high. So a change in the barrier for electrons between insulators was no better than predicting none. Where our DFT code holds a lanthanide's 4f shell in the core, it uses pslibrary's PAW files with an added f projector. That projector was set by agreement with VASP, so a repeat in VASP isn't wholly independent.", "caveats": ["The learned potential treated Tb as Y. DFT has Tb with its 4f shell in the core, so the edges leave out any 4f levels.", "By our own rule, a cell is partly crystallised if its cations' strongest Bragg peak is over half a perfect crystal's. Glassy ones have 0.15 to 0.4 of it, and some lie between.", "The hybrid's gaps of these glasses can miss those of real films by about 2 eV either way. Silica's is 9.9 eV against a measured 8.9 (Afanas'ev and Stesmans, 2000), and MgO's barriers on GaN are 2.3 eV for holes and 0.1 for electrons, against a measured 1.2 and 2.8 (Supardan and colleagues, 2019)."], "quench_ps": 13.8, "partly_crystallised": false, "strongest_bragg_peak_of_the_cations": 0.276, "barriers_ev": {"electrons": 1.167, "holes": 2.15}, "r2scan_gap_at_one_k_point_ev": 2.211, "largest_force_left_ev_angstrom": 0.169, "structure_from_learned_potential": {"lattice_angstrom": [[9.567, 5.524, 0.0], [-9.567, 5.524, 0.0], [0.0, 0.0, 48.407]], "sites_fractional": [["Ga", 0.9997, 0.5027, 0.5808], ["Ga", 0.1733, 0.8379, 0.5786], ["Ga", 0.0071, 0.0058, 0.5783], ["Ga", 0.1706, 0.3378, 0.5786], ["Ga", 0.3369, 0.6651, 0.5787], ["Ga", 0.3406, 0.1694, 0.5809], ["Ga", 0.4949, 0.4931, 0.5785], ["Ga", 0.6728, 0.8401, 0.5745], ["Ga", 0.502, 0.9985, 0.5809], ["Ga", 0.6689, 0.3351, 0.5793], ["Ga", 0.8313, 0.6725, 0.5816], ["Ga", 0.8406, 0.1738, 0.5804], ["N", 0.1685, 0.6669, 0.5673], ["N", 0.3397, 0.0036, 0.5665], ["N", 0.1761, 0.1719, 0.5667], ["N", 0.3355, 0.5014, 0.5647], ["N", 0.5019, 0.8361, 0.5653], ["N", 0.5028, 0.3305, 0.5649], ["N", 0.6649, 0.6654, 0.5668], ["N", 0.8416, 0.0085, 0.5652], ["N", 0.6679, 0.1654, 0.5675], ["N", 0.8347, 0.5072, 0.5673], ["N", 0.0013, 0.8335, 0.567], ["N", 0.0023, 0.3395, 0.5658], ["Ga", 0.1664, 0.6658, 0.5264], ["Ga", 0.3349, 0.0013, 0.5262], ["Ga", 0.1691, 0.1681, 0.5262], ["Ga", 0.3335, 0.5001, 0.5254], ["Ga", 0.4992, 0.834, 0.5254], ["Ga", 0.5, 0.3321, 0.5256], ["Ga", 0.6665, 0.665, 0.5259], ["Ga", 0.8356, 0.0029, 0.5253], ["Ga", 0.6666, 0.1661, 0.5267], ["Ga", 0.8336, 0.5011, 0.5267], ["Ga", 0.9996, 0.8327, 0.5263], ["Ga", 0.0001, 0.3343, 0.5261], ["N", 0.0, 0.5, 0.5127], ["N", 0.1667, 0.8333, 0.5127], ["N", 0.0, 0.0, 0.5127], ["N", 0.1667, 0.3333, 0.5127], ["N", 0.3333, 0.6667, 0.5127], ["N", 0.3333, 0.1667, 0.5127], ["N", 0.5, 0.5, 0.5127], ["N", 0.6667, 0.8333, 0.5127], ["N", 0.5, 0.0, 0.5127], ["N", 0.6667, 0.3333, 0.5127], ["N", 0.8333, 0.6667, 0.5127], ["N", 0.8333, 0.1667, 0.5127], ["Ga", 0.0, 0.5, 0.4723], ["Ga", 0.1667, 0.8333, 0.4723], ["Ga", 0.0, 0.0, 0.4723], ["Ga", 0.1667, 0.3333, 0.4723], ["Ga", 0.3333, 0.6667, 0.4723], ["Ga", 0.3333, 0.1667, 0.4723], ["Ga", 0.5, 0.5, 0.4723], ["Ga", 0.6667, 0.8333, 0.4723], ["Ga", 0.5, 0.0, 0.4723], ["Ga", 0.6667, 0.3333, 0.4723], ["Ga", 0.8333, 0.6667, 0.4723], ["Ga", 0.8333, 0.1667, 0.4723], ["N", 0.1667, 0.6667, 0.4591], ["N", 0.3333, 1.0, 0.4591], ["N", 0.1667, 0.1667, 0.4591], ["N", 0.3333, 0.5, 0.4591], ["N", 0.5, 0.8333, 0.4591], ["N", 0.5, 0.3333, 0.4591], ["N", 0.6667, 0.6667, 0.4591], ["N", 0.8333, 1.0, 0.4591], ["N", 0.6667, 0.1667, 0.4591], ["N", 0.8333, 0.5, 0.4591], ["N", 0.0, 0.8333, 0.4591], ["N", 1.0, 0.3333, 0.4591], ["Ga", 0.1667, 0.6667, 0.4187], ["Ga", 0.3333, 1.0, 0.4187], ["Ga", 0.1667, 0.1667, 0.4187], ["Ga", 0.3333, 0.5, 0.4187], ["Ga", 0.5, 0.8333, 0.4187], ["Ga", 0.5, 0.3333, 0.4187], ["Ga", 0.6667, 0.6667, 0.4187], ["Ga", 0.8333, 1.0, 0.4187], ["Ga", 0.6667, 0.1667, 0.4187], ["Ga", 0.8333, 0.5, 0.4187], ["Ga", 0.0, 0.8333, 0.4187], ["Ga", 1.0, 0.3333, 0.4187], ["N", 0.0, 0.5, 0.4054], ["N", 0.1667, 0.8333, 0.4054], ["N", 0.0, 0.0, 0.4054], ["N", 0.1667, 0.3333, 0.4054], ["N", 0.3333, 0.6667, 0.4054], ["N", 0.3333, 0.1667, 0.4054], ["N", 0.5, 0.5, 0.4054], ["N", 0.6667, 0.8333, 0.4054], ["N", 0.5, 0.0, 0.4054], ["N", 0.6667, 0.3333, 0.4054], ["N", 0.8333, 0.6667, 0.4054], ["N", 0.8333, 0.1667, 0.4054], ["Ga", 0.0, 0.5, 0.365], ["Ga", 0.1667, 0.8333, 0.365], ["Ga", 0.0, 0.0, 0.365], ["Ga", 0.1667, 0.3333, 0.365], ["Ga", 0.3333, 0.6667, 0.365], ["Ga", 0.3333, 0.1667, 0.365], ["Ga", 0.5, 0.5, 0.365], ["Ga", 0.6667, 0.8333, 0.365], ["Ga", 0.5, 0.0, 0.365], ["Ga", 0.6667, 0.3333, 0.365], ["Ga", 0.8333, 0.6667, 0.365], ["Ga", 0.8333, 0.1667, 0.365], ["N", 0.1667, 0.6667, 0.3518], ["N", 0.3333, 1.0, 0.3518], ["N", 0.1667, 0.1667, 0.3518], ["N", 0.3333, 0.5, 0.3518], ["N", 0.5, 0.8333, 0.3518], ["N", 0.5, 0.3333, 0.3518], ["N", 0.6667, 0.6667, 0.3518], ["N", 0.8333, 1.0, 0.3518], ["N", 0.6667, 0.1667, 0.3518], ["N", 0.8333, 0.5, 0.3518], ["N", 0.0, 0.8333, 0.3518], ["N", 1.0, 0.3333, 0.3518], ["H", 0.3333, 1.0, 0.3307], ["H", 0.1667, 0.1667, 0.3307], ["H", 0.3333, 0.5, 0.3307], ["H", 0.5, 0.8333, 0.3307], ["H", 0.6667, 0.6667, 0.3307], ["H", 0.6667, 0.1667, 0.3307], ["H", 0.8333, 0.5, 0.3307], ["H", 0.0, 0.8333, 0.3307], ["H", 1.0, 0.3333, 0.3307], ["Ga", 0.0025, 0.4966, 0.9989], ["Ga", 0.1721, 0.8369, 0.998], ["Ga", 0.0029, 0.0023, 0.0026], ["Ga", 0.1748, 0.3367, 0.9993], ["Ga", 0.3336, 0.6687, 0.9989], ["Ga", 0.3379, 0.1715, 0.9986], ["Ga", 0.5038, 0.5051, 0.0028], ["Ga", 0.6717, 0.8353, 0.0021], ["Ga", 0.5079, 0.0044, 0.0003], ["Ga", 0.6708, 0.3331, 0.0002], ["Ga", 0.8383, 0.6661, 0.0004], ["Ga", 0.8384, 0.1673, 0.9998], ["N", 0.1661, 0.6682, 0.0123], ["N", 0.3377, 0.0038, 0.012], ["N", 0.1723, 0.1692, 0.0137], ["N", 0.3377, 0.5066, 0.014], ["N", 0.503, 0.8339, 0.0129], ["N", 0.5041, 0.3359, 0.013], ["N", 0.6726, 0.6693, 0.0143], ["N", 0.835, 0.0006, 0.0148], ["N", 0.6728, 0.1684, 0.0139], ["N", 0.8375, 0.4992, 0.013], ["N", 0.0053, 0.8334, 0.0129], ["N", 0.0061, 0.3329, 0.0129], ["Ga", 0.1663, 0.6669, 0.0528], ["Ga", 0.3335, 0.0005, 0.0528], ["Ga", 0.1682, 0.1679, 0.0536], ["Ga", 0.3332, 0.5011, 0.0538], ["Ga", 0.4998, 0.833, 0.0534], ["Ga", 0.5003, 0.3327, 0.0535], ["Ga", 0.6678, 0.6672, 0.0542], ["Ga", 0.8335, 0.0006, 0.0543], ["Ga", 0.6677, 0.1666, 0.0536], ["Ga", 0.8342, 0.4996, 0.0533], ["Ga", 0.0012, 0.8329, 0.0534], ["Ga", 0.0009, 0.3332, 0.0531], ["N", 0.0, 0.5, 0.0669], ["N", 0.1667, 0.8333, 0.0669], ["N", 0.0, 0.0, 0.0669], ["N", 0.1667, 0.3333, 0.0669], ["N", 0.3333, 0.6667, 0.0669], ["N", 0.3333, 0.1667, 0.0669], ["N", 0.5, 0.5, 0.0669], ["N", 0.6667, 0.8333, 0.0669], ["N", 0.5, 0.0, 0.0669], ["N", 0.6667, 0.3333, 0.0669], ["N", 0.8333, 0.6667, 0.0669], ["N", 0.8333, 0.1667, 0.0669], ["Ga", 0.0, 0.5, 0.1073], ["Ga", 0.1667, 0.8333, 0.1073], ["Ga", 0.0, 0.0, 0.1073], ["Ga", 0.1667, 0.3333, 0.1073], ["Ga", 0.3333, 0.6667, 0.1073], ["Ga", 0.3333, 0.1667, 0.1073], ["Ga", 0.5, 0.5, 0.1073], ["Ga", 0.6667, 0.8333, 0.1073], ["Ga", 0.5, 0.0, 0.1073], ["Ga", 0.6667, 0.3333, 0.1073], ["Ga", 0.8333, 0.6667, 0.1073], ["Ga", 0.8333, 0.1667, 0.1073], ["N", 0.1667, 0.6667, 0.1205], ["N", 0.3333, 1.0, 0.1205], ["N", 0.1667, 0.1667, 0.1205], ["N", 0.3333, 0.5, 0.1205], ["N", 0.5, 0.8333, 0.1205], ["N", 0.5, 0.3333, 0.1205], ["N", 0.6667, 0.6667, 0.1205], ["N", 0.8333, 1.0, 0.1205], ["N", 0.6667, 0.1667, 0.1205], ["N", 0.8333, 0.5, 0.1205], ["N", 0.0, 0.8333, 0.1205], ["N", 1.0, 0.3333, 0.1205], ["Ga", 0.1667, 0.6667, 0.161], ["Ga", 0.3333, 1.0, 0.161], ["Ga", 0.1667, 0.1667, 0.161], ["Ga", 0.3333, 0.5, 0.161], ["Ga", 0.5, 0.8333, 0.161], ["Ga", 0.5, 0.3333, 0.161], ["Ga", 0.6667, 0.6667, 0.161], ["Ga", 0.8333, 1.0, 0.161], ["Ga", 0.6667, 0.1667, 0.161], ["Ga", 0.8333, 0.5, 0.161], ["Ga", 0.0, 0.8333, 0.161], ["Ga", 1.0, 0.3333, 0.161], ["N", 0.0, 0.5, 0.1742], ["N", 0.1667, 0.8333, 0.1742], ["N", 0.0, 0.0, 0.1742], ["N", 0.1667, 0.3333, 0.1742], ["N", 0.3333, 0.6667, 0.1742], ["N", 0.3333, 0.1667, 0.1742], ["N", 0.5, 0.5, 0.1742], ["N", 0.6667, 0.8333, 0.1742], ["N", 0.5, 0.0, 0.1742], ["N", 0.6667, 0.3333, 0.1742], ["N", 0.8333, 0.6667, 0.1742], ["N", 0.8333, 0.1667, 0.1742], ["Ga", 0.0, 0.5, 0.2146], ["Ga", 0.1667, 0.8333, 0.2146], ["Ga", 0.0, 0.0, 0.2146], ["Ga", 0.1667, 0.3333, 0.2146], ["Ga", 0.3333, 0.6667, 0.2146], ["Ga", 0.3333, 0.1667, 0.2146], ["Ga", 0.5, 0.5, 0.2146], ["Ga", 0.6667, 0.8333, 0.2146], ["Ga", 0.5, 0.0, 0.2146], ["Ga", 0.6667, 0.3333, 0.2146], ["Ga", 0.8333, 0.6667, 0.2146], ["Ga", 0.8333, 0.1667, 0.2146], ["N", 0.1667, 0.6667, 0.2278], ["N", 0.3333, 1.0, 0.2278], ["N", 0.1667, 0.1667, 0.2278], ["N", 0.3333, 0.5, 0.2278], ["N", 0.5, 0.8333, 0.2278], ["N", 0.5, 0.3333, 0.2278], ["N", 0.6667, 0.6667, 0.2278], ["N", 0.8333, 1.0, 0.2278], ["N", 0.6667, 0.1667, 0.2278], ["N", 0.8333, 0.5, 0.2278], ["N", 0.0, 0.8333, 0.2278], ["N", 1.0, 0.3333, 0.2278], ["H", 0.3333, 1.0, 0.2489], ["H", 0.1667, 0.1667, 0.2489], ["H", 0.3333, 0.5, 0.2489], ["H", 0.5, 0.8333, 0.2489], ["H", 0.6667, 0.6667, 0.2489], ["H", 0.6667, 0.1667, 0.2489], ["H", 0.8333, 0.5, 0.2489], ["H", 0.0, 0.8333, 0.2489], ["H", 1.0, 0.3333, 0.2489], ["O", 0.5055, 0.0017, 0.963], ["Ge", 0.546, 0.9918, 0.9297], ["Tb", 0.0171, 0.7067, 0.6481], ["O", 0.7803, 0.2975, 0.6643], ["Ge", 0.6607, 0.3252, 0.9298], ["O", 0.2728, 0.0122, 0.8994], ["O", 0.3786, 0.6611, 0.7584], ["O", 0.466, 0.6335, 0.811], ["O", 0.8838, 0.918, 0.6629], ["O", 0.1897, 0.8539, 0.6162], ["O", 0.4067, 0.2952, 0.751], ["O", 0.3839, 0.3455, 0.8186], ["O", 0.546, 0.3863, 0.9224], ["Ge", 0.483, 0.0642, 0.6999], ["Ge", 0.4852, 0.0223, 0.8199], ["O", 0.1945, 0.3746, 0.7347], ["Ge", 0.053, 0.0366, 0.6494], ["O", 0.692, 0.9836, 0.9196], ["Ge", 0.3254, 0.548, 0.7297], ["Tb", 0.1384, 0.0144, 0.9314], ["O", 0.9247, 0.8837, 0.8656], ["Ge", 0.2077, 0.3691, 0.9026], ["O", 0.6567, 0.1337, 0.8089], ["O", 0.9913, 0.001, 0.9652], ["O", 0.0104, 0.0249, 0.615], ["O", 0.8976, 0.4383, 0.7152], ["O", 0.6043, 0.5214, 0.7797], ["Ge", 0.8451, 0.003, 0.9467], ["O", 0.1364, 0.3548, 0.7934], ["O", 0.8797, 0.6371, 0.6817], ["Ge", 0.4263, 0.1053, 0.8828], ["Ge", 0.3681, 0.6945, 0.7937], ["Ge", 0.1793, 0.37, 0.649], ["O", 0.9951, 0.4598, 0.9622], ["O", 0.1548, 0.3724, 0.6141], ["O", 0.8337, 0.137, 0.9625], ["O", 0.594, 0.7635, 0.6568], ["O", 0.2527, 0.792, 0.6615], ["O", 0.1211, 0.1086, 0.7222], ["Ge", 0.3113, 0.2658, 0.8499], ["Ge", 0.8376, 0.5591, 0.7135], ["O", 0.1904, 0.0934, 0.8491], ["Ge", 0.0568, 0.1719, 0.7889], ["O", 0.0548, 0.3736, 0.9067], ["O", 0.6263, 0.5855, 0.841], ["O", 0.365, 0.0652, 0.8059], ["Ge", 0.1944, 0.9729, 0.7926], ["Tb", 0.539, 0.5149, 0.8871], ["Ge", 0.4461, 0.4442, 0.6846], ["O", 0.9656, 0.512, 0.6193], ["O", 0.691, 0.6862, 0.9135], ["O", 0.0826, 0.5522, 0.7582], ["O", 0.571, 0.4369, 0.6626], ["O", 0.1173, 0.6453, 0.9179], ["O", 0.9507, 0.1484, 0.7599], ["O", 0.9064, 0.3967, 0.8047], ["O", 0.8493, 0.2039, 0.6175], ["Ge", 0.0839, 0.7077, 0.7487], ["Tb", 0.7507, 0.8833, 0.8853], ["O", 0.1691, 0.1073, 0.7792], ["O", 0.2604, 0.6031, 0.7028], ["Ge", 0.6808, 0.6635, 0.9489], ["O", 0.654, 0.3745, 0.8225], ["O", 0.4512, 0.2719, 0.8702], ["O", 0.1845, 0.8531, 0.9585], ["O", 0.0534, 0.4113, 0.6605], ["Ge", 0.2551, 0.7597, 0.94], ["O", 0.4506, 0.0879, 0.6652], ["Ge", 0.8185, 0.2779, 0.6987], ["Ge", 0.7266, 0.3077, 0.7994], ["Ge", 0.5879, 0.4022, 0.7537], ["Ge", 0.5158, 0.3365, 0.6318], ["O", 0.1511, 0.957, 0.6586], ["O", 0.3212, 0.6825, 0.9616], ["O", 0.6725, 0.2976, 0.9636], ["O", 0.6571, 0.4705, 0.7212], ["O", 0.3725, 0.4876, 0.9179], ["O", 0.4709, 0.5473, 0.7144], ["Ge", 0.7571, 0.8088, 0.6394], ["Ge", 0.3602, 0.3566, 0.9453], ["O", 0.3722, 0.1525, 0.6205], ["O", 0.8266, 0.7142, 0.6213], ["O", 0.2006, 0.617, 0.8082], ["O", 0.4559, 0.8938, 0.703], ["O", 0.4457, 0.4229, 0.6133], ["O", 0.6804, 0.3203, 0.7653], ["Ge", 0.9965, 0.472, 0.9271], ["O", 0.1252, 0.2024, 0.6624], ["O", 0.2712, 0.3821, 0.8677], ["O", 0.6491, 0.1757, 0.7121], ["O", 0.2247, 0.3642, 0.9632], ["O", 0.684, 0.8727, 0.6126], ["O", 0.3775, 0.6645, 0.6154], ["O", 0.9264, 0.9916, 0.9165], ["O", 0.4533, 0.8666, 0.8048], ["Ge", 0.5762, 0.7234, 0.8388], ["O", 0.9103, 0.665, 0.7434], ["O", 0.5183, 0.5228, 0.9636], ["O", 0.2225, 0.2315, 0.9172], ["O", 0.391, 0.8571, 0.9158], ["O", 0.9742, 0.0878, 0.8193], ["O", 0.7044, 0.8929, 0.8398], ["O", 0.3394, 0.1941, 0.96], ["Ge", 0.9064, 0.3497, 0.6381], ["O", 0.5655, 0.151, 0.9105], ["Ge", 0.0717, 0.4712, 0.7904], ["Ge", 0.0161, 0.9745, 0.8379], ["Ge", 0.3038, 0.1829, 0.7243], ["O", 0.9212, 0.1992, 0.7044], ["O", 0.3414, 0.4808, 0.6629], ["Ge", 0.2832, 0.7662, 0.6964], ["O", 0.1912, 0.85, 0.7695], ["O", 0.7018, 0.8285, 0.9625], ["O", 0.6633, 0.3467, 0.617], ["O", 0.3549, 0.0568, 0.7224], ["O", 0.4783, 0.9509, 0.6208], ["O", 0.1476, 0.7642, 0.7151], ["O", 0.8159, 0.6468, 0.9625], ["Ge", 0.5111, 0.8109, 0.6302], ["Ge", 0.314, 0.974, 0.642], ["O", 0.5263, 0.6971, 0.8737], ["Ge", 0.5643, 0.4625, 0.8138], ["Ge", 0.0433, 0.2119, 0.7287], ["O", 0.3613, 0.2684, 0.693], ["O", 0.4773, 0.0302, 0.8564], ["O", 0.8255, 0.414, 0.9134], ["O", 0.0531, 0.8743, 0.8146]]}, "structure_after_r2scan": {"lattice_angstrom": [[9.567, 5.524, 0.0], [-9.567, 5.524, 0.0], [0.0, 0.0, 48.407]], "sites_fractional": [["Ga", 0.9948, 0.5022, 0.5805], ["Ga", 0.1694, 0.8365, 0.5788], ["Ga", 0.0042, 0.0043, 0.5788], ["Ga", 0.1668, 0.3342, 0.5785], ["Ga", 0.3319, 0.6625, 0.5784], ["Ga", 0.3369, 0.171, 0.5814], ["Ga", 0.4966, 0.498, 0.5784], ["Ga", 0.6702, 0.8391, 0.5742], ["Ga", 0.4972, 0.9958, 0.5816], ["Ga", 0.6648, 0.3336, 0.5798], ["Ga", 0.8264, 0.6698, 0.5809], ["Ga", 0.836, 0.1707, 0.5799], ["N", 0.1646, 0.6657, 0.5671], ["N", 0.3366, 0.0034, 0.5673], ["N", 0.1709, 0.1677, 0.5662], ["N", 0.3323, 0.499, 0.565], ["N", 0.4979, 0.8343, 0.5656], ["N", 0.4996, 0.3322, 0.5654], ["N", 0.6647, 0.668, 0.5655], ["N", 0.8389, 0.0073, 0.5653], ["N", 0.6636, 0.1634, 0.5677], ["N", 0.8303, 0.5045, 0.567], ["N", 0.9982, 0.8318, 0.567], ["N", 0.0005, 0.3392, 0.5665], ["Ga", 0.1658, 0.6658, 0.5263], ["Ga", 0.3347, 0.0016, 0.5266], ["Ga", 0.1682, 0.1669, 0.5261], ["Ga", 0.3333, 0.4996, 0.5254], ["Ga", 0.4987, 0.834, 0.5255], ["Ga", 0.4995, 0.3324, 0.5259], ["Ga", 0.6666, 0.6655, 0.5254], ["Ga", 0.8355, 0.0026, 0.5253], ["Ga", 0.6657, 0.1658, 0.5268], ["Ga", 0.8328, 0.5008, 0.5265], ["Ga", 0.9992, 0.8326, 0.5264], ["Ga", 0.0004, 0.3346, 0.5262], ["N", 0.0, 0.5, 0.5127], ["N", 0.1667, 0.8333, 0.5127], ["N", 0.0, 0.0, 0.5127], ["N", 0.1667, 0.3333, 0.5127], ["N", 0.3333, 0.6667, 0.5127], ["N", 0.3333, 0.1667, 0.5127], ["N", 0.5, 0.5, 0.5127], ["N", 0.6667, 0.8333, 0.5127], ["N", 0.5, 0.0, 0.5127], ["N", 0.6667, 0.3333, 0.5127], ["N", 0.8333, 0.6667, 0.5127], ["N", 0.8333, 0.1667, 0.5127], ["Ga", 0.0, 0.5, 0.4723], ["Ga", 0.1667, 0.8333, 0.4723], ["Ga", 0.0, 0.0, 0.4723], ["Ga", 0.1667, 0.3333, 0.4723], ["Ga", 0.3333, 0.6667, 0.4723], ["Ga", 0.3333, 0.1667, 0.4723], ["Ga", 0.5, 0.5, 0.4723], ["Ga", 0.6667, 0.8333, 0.4723], ["Ga", 0.5, 0.0, 0.4723], ["Ga", 0.6667, 0.3333, 0.4723], ["Ga", 0.8333, 0.6667, 0.4723], ["Ga", 0.8333, 0.1667, 0.4723], ["N", 0.1667, 0.6667, 0.4591], ["N", 0.3333, 1.0, 0.4591], ["N", 0.1667, 0.1667, 0.4591], ["N", 0.3333, 0.5, 0.4591], ["N", 0.5, 0.8333, 0.4591], ["N", 0.5, 0.3333, 0.4591], ["N", 0.6667, 0.6667, 0.4591], ["N", 0.8333, 1.0, 0.4591], ["N", 0.6667, 0.1667, 0.4591], ["N", 0.8333, 0.5, 0.4591], ["N", 0.0, 0.8333, 0.4591], ["N", 1.0, 0.3333, 0.4591], ["Ga", 0.1667, 0.6667, 0.4187], ["Ga", 0.3333, 1.0, 0.4187], ["Ga", 0.1667, 0.1667, 0.4187], ["Ga", 0.3333, 0.5, 0.4187], ["Ga", 0.5, 0.8333, 0.4187], ["Ga", 0.5, 0.3333, 0.4187], ["Ga", 0.6667, 0.6667, 0.4187], ["Ga", 0.8333, 1.0, 0.4187], ["Ga", 0.6667, 0.1667, 0.4187], ["Ga", 0.8333, 0.5, 0.4187], ["Ga", 0.0, 0.8333, 0.4187], ["Ga", 1.0, 0.3333, 0.4187], ["N", 0.0, 0.5, 0.4054], ["N", 0.1667, 0.8333, 0.4054], ["N", 0.0, 0.0, 0.4054], ["N", 0.1667, 0.3333, 0.4054], ["N", 0.3333, 0.6667, 0.4054], ["N", 0.3333, 0.1667, 0.4054], ["N", 0.5, 0.5, 0.4054], ["N", 0.6667, 0.8333, 0.4054], ["N", 0.5, 0.0, 0.4054], ["N", 0.6667, 0.3333, 0.4054], ["N", 0.8333, 0.6667, 0.4054], ["N", 0.8333, 0.1667, 0.4054], ["Ga", 0.0, 0.5, 0.365], ["Ga", 0.1667, 0.8333, 0.365], ["Ga", 0.0, 0.0, 0.365], ["Ga", 0.1667, 0.3333, 0.365], ["Ga", 0.3333, 0.6667, 0.365], ["Ga", 0.3333, 0.1667, 0.365], ["Ga", 0.5, 0.5, 0.365], ["Ga", 0.6667, 0.8333, 0.365], ["Ga", 0.5, 0.0, 0.365], ["Ga", 0.6667, 0.3333, 0.365], ["Ga", 0.8333, 0.6667, 0.365], ["Ga", 0.8333, 0.1667, 0.365], ["N", 0.1667, 0.6667, 0.3518], ["N", 0.3333, 1.0, 0.3518], ["N", 0.1667, 0.1667, 0.3518], ["N", 0.3333, 0.5, 0.3518], ["N", 0.5, 0.8333, 0.3518], ["N", 0.5, 0.3333, 0.3518], ["N", 0.6667, 0.6667, 0.3518], ["N", 0.8333, 1.0, 0.3518], ["N", 0.6667, 0.1667, 0.3518], ["N", 0.8333, 0.5, 0.3518], ["N", 0.0, 0.8333, 0.3518], ["N", 1.0, 0.3333, 0.3518], ["H", 0.3333, 1.0, 0.3307], ["H", 0.1667, 0.1667, 0.3307], ["H", 0.3333, 0.5, 0.3307], ["H", 0.5, 0.8333, 0.3307], ["H", 0.6667, 0.6667, 0.3307], ["H", 0.6667, 0.1667, 0.3307], ["H", 0.8333, 0.5, 0.3307], ["H", 0.0, 0.8333, 0.3307], ["H", 1.0, 0.3333, 0.3307], ["Ga", 0.9987, 0.4942, 0.9991], ["Ga", 0.1681, 0.834, 0.9984], ["Ga", 0.9988, 0.0004, 0.0027], ["Ga", 0.1706, 0.334, 0.9999], ["Ga", 0.3293, 0.6661, 0.999], ["Ga", 0.3337, 0.1679, 0.9988], ["Ga", 0.4992, 0.5015, 0.0029], ["Ga", 0.6676, 0.8325, 0.0023], ["Ga", 0.504, 0.0024, 0.0004], ["Ga", 0.667, 0.3306, 0.0001], ["Ga", 0.8339, 0.6638, 0.0], ["Ga", 0.8347, 0.1649, 0.9998], ["N", 0.1623, 0.6657, 0.0125], ["N", 0.3339, 0.001, 0.0123], ["N", 0.1686, 0.1664, 0.0139], ["N", 0.3343, 0.5045, 0.014], ["N", 0.4992, 0.8316, 0.0128], ["N", 0.5004, 0.3332, 0.013], ["N", 0.6687, 0.6665, 0.0141], ["N", 0.8311, 0.9982, 0.0149], ["N", 0.6695, 0.1664, 0.0138], ["N", 0.8336, 0.4975, 0.0128], ["N", 0.0012, 0.8311, 0.0127], ["N", 0.0021, 0.3305, 0.013], ["Ga", 0.1657, 0.6665, 0.053], ["Ga", 0.3329, 0.0003, 0.0529], ["Ga", 0.1676, 0.1674, 0.0537], ["Ga", 0.3328, 0.5009, 0.0538], ["Ga", 0.4993, 0.8328, 0.0534], ["Ga", 0.4999, 0.3325, 0.0535], ["Ga", 0.6674, 0.6668, 0.0542], ["Ga", 0.833, 0.0004, 0.0544], ["Ga", 0.6673, 0.1665, 0.0536], ["Ga", 0.8336, 0.4995, 0.0532], ["Ga", 0.0006, 0.8326, 0.0533], ["Ga", 0.0004, 0.3328, 0.0532], ["N", 0.0, 0.5, 0.0669], ["N", 0.1667, 0.8333, 0.0669], ["N", 0.0, 0.0, 0.0669], ["N", 0.1667, 0.3333, 0.0669], ["N", 0.3333, 0.6667, 0.0669], ["N", 0.3333, 0.1667, 0.0669], ["N", 0.5, 0.5, 0.0669], ["N", 0.6667, 0.8333, 0.0669], ["N", 0.5, 0.0, 0.0669], ["N", 0.6667, 0.3333, 0.0669], ["N", 0.8333, 0.6667, 0.0669], ["N", 0.8333, 0.1667, 0.0669], ["Ga", 0.0, 0.5, 0.1073], ["Ga", 0.1667, 0.8333, 0.1073], ["Ga", 0.0, 0.0, 0.1073], ["Ga", 0.1667, 0.3333, 0.1073], ["Ga", 0.3333, 0.6667, 0.1073], ["Ga", 0.3333, 0.1667, 0.1073], ["Ga", 0.5, 0.5, 0.1073], ["Ga", 0.6667, 0.8333, 0.1073], ["Ga", 0.5, 0.0, 0.1073], ["Ga", 0.6667, 0.3333, 0.1073], ["Ga", 0.8333, 0.6667, 0.1073], ["Ga", 0.8333, 0.1667, 0.1073], ["N", 0.1667, 0.6667, 0.1205], ["N", 0.3333, 1.0, 0.1205], ["N", 0.1667, 0.1667, 0.1205], ["N", 0.3333, 0.5, 0.1205], ["N", 0.5, 0.8333, 0.1205], ["N", 0.5, 0.3333, 0.1205], ["N", 0.6667, 0.6667, 0.1205], ["N", 0.8333, 1.0, 0.1205], ["N", 0.6667, 0.1667, 0.1205], ["N", 0.8333, 0.5, 0.1205], ["N", 0.0, 0.8333, 0.1205], ["N", 1.0, 0.3333, 0.1205], ["Ga", 0.1667, 0.6667, 0.161], ["Ga", 0.3333, 1.0, 0.161], ["Ga", 0.1667, 0.1667, 0.161], ["Ga", 0.3333, 0.5, 0.161], ["Ga", 0.5, 0.8333, 0.161], ["Ga", 0.5, 0.3333, 0.161], ["Ga", 0.6667, 0.6667, 0.161], ["Ga", 0.8333, 1.0, 0.161], ["Ga", 0.6667, 0.1667, 0.161], ["Ga", 0.8333, 0.5, 0.161], ["Ga", 0.0, 0.8333, 0.161], ["Ga", 1.0, 0.3333, 0.161], ["N", 0.0, 0.5, 0.1742], ["N", 0.1667, 0.8333, 0.1742], ["N", 0.0, 0.0, 0.1742], ["N", 0.1667, 0.3333, 0.1742], ["N", 0.3333, 0.6667, 0.1742], ["N", 0.3333, 0.1667, 0.1742], ["N", 0.5, 0.5, 0.1742], ["N", 0.6667, 0.8333, 0.1742], ["N", 0.5, 0.0, 0.1742], ["N", 0.6667, 0.3333, 0.1742], ["N", 0.8333, 0.6667, 0.1742], ["N", 0.8333, 0.1667, 0.1742], ["Ga", 0.0, 0.5, 0.2146], ["Ga", 0.1667, 0.8333, 0.2146], ["Ga", 0.0, 0.0, 0.2146], ["Ga", 0.1667, 0.3333, 0.2146], ["Ga", 0.3333, 0.6667, 0.2146], ["Ga", 0.3333, 0.1667, 0.2146], ["Ga", 0.5, 0.5, 0.2146], ["Ga", 0.6667, 0.8333, 0.2146], ["Ga", 0.5, 0.0, 0.2146], ["Ga", 0.6667, 0.3333, 0.2146], ["Ga", 0.8333, 0.6667, 0.2146], ["Ga", 0.8333, 0.1667, 0.2146], ["N", 0.1667, 0.6667, 0.2278], ["N", 0.3333, 1.0, 0.2278], ["N", 0.1667, 0.1667, 0.2278], ["N", 0.3333, 0.5, 0.2278], ["N", 0.5, 0.8333, 0.2278], ["N", 0.5, 0.3333, 0.2278], ["N", 0.6667, 0.6667, 0.2278], ["N", 0.8333, 1.0, 0.2278], ["N", 0.6667, 0.1667, 0.2278], ["N", 0.8333, 0.5, 0.2278], ["N", 0.0, 0.8333, 0.2278], ["N", 1.0, 0.3333, 0.2278], ["H", 0.3333, 1.0, 0.2489], ["H", 0.1667, 0.1667, 0.2489], ["H", 0.3333, 0.5, 0.2489], ["H", 0.5, 0.8333, 0.2489], ["H", 0.6667, 0.6667, 0.2489], ["H", 0.6667, 0.1667, 0.2489], ["H", 0.8333, 0.5, 0.2489], ["H", 0.0, 0.8333, 0.2489], ["H", 1.0, 0.3333, 0.2489], ["O", 0.4855, 0.9889, 0.9632], ["Ge", 0.5289, 0.9807, 0.9302], ["Tb", 0.9875, 0.6884, 0.6481], ["O", 0.7682, 0.2801, 0.6643], ["Ge", 0.6424, 0.3124, 0.9298], ["O", 0.251, 0.9924, 0.8988], ["O", 0.3438, 0.63, 0.7586], ["O", 0.441, 0.6096, 0.8105], ["O", 0.8708, 0.8838, 0.6632], ["O", 0.1783, 0.8399, 0.6166], ["O", 0.3793, 0.2609, 0.7515], ["O", 0.3551, 0.3213, 0.819], ["O", 0.5263, 0.3712, 0.9224], ["Ge", 0.4593, 0.0318, 0.7005], ["Ge", 0.4543, 0.9927, 0.8205], ["O", 0.1674, 0.3415, 0.7355], ["Ge", 0.0375, 0.0156, 0.65], ["O", 0.6761, 0.9758, 0.9201], ["Ge", 0.297, 0.5148, 0.7302], ["Tb", 0.12, 0.9996, 0.9312], ["O", 0.8872, 0.8516, 0.8653], ["Ge", 0.1897, 0.3568, 0.9033], ["O", 0.623, 0.102, 0.8082], ["O", 0.9792, 0.9967, 0.9654], ["O", 0.9879, 0.9953, 0.6159], ["O", 0.8705, 0.406, 0.7165], ["O", 0.5739, 0.4924, 0.7794], ["Ge", 0.8314, 0.9945, 0.9467], ["O", 0.0998, 0.3148, 0.7942], ["O", 0.8589, 0.6074, 0.6827], ["Ge", 0.4056, 0.0856, 0.8827], ["Ge", 0.3346, 0.6623, 0.7941], ["Ge", 0.1641, 0.341, 0.6492], ["O", 0.9737, 0.4479, 0.9626], ["O", 0.1783, 0.319, 0.6149], ["O", 0.8196, 0.1284, 0.9626], ["O", 0.58, 0.7476, 0.6568], ["O", 0.2249, 0.7619, 0.663], ["O", 0.0966, 0.0758, 0.7221], ["Ge", 0.282, 0.2439, 0.8504], ["Ge", 0.8115, 0.5275, 0.7142], ["O", 0.1457, 0.0787, 0.8513], ["Ge", 0.0216, 0.1334, 0.7879], ["O", 0.037, 0.3611, 0.9076], ["O", 0.6022, 0.5641, 0.84], ["O", 0.332, 0.0366, 0.808], ["Ge", 0.1643, 0.9409, 0.7936], ["Tb", 0.5159, 0.4948, 0.8865], ["Ge", 0.429, 0.4166, 0.686], ["O", 0.9552, 0.5024, 0.6193], ["O", 0.6664, 0.6701, 0.9134], ["O", 0.0503, 0.517, 0.7596], ["O", 0.5587, 0.4155, 0.6649], ["O", 0.1003, 0.6343, 0.9184], ["O", 0.9213, 0.1141, 0.7583], ["O", 0.8742, 0.3615, 0.8061], ["O", 0.8485, 0.1941, 0.6172], ["Ge", 0.0547, 0.6736, 0.75], ["Tb", 0.7203, 0.8641, 0.8857], ["O", 0.1388, 0.0732, 0.7793], ["O", 0.2317, 0.5686, 0.7031], ["Ge", 0.6672, 0.6552, 0.9488], ["O", 0.6228, 0.3458, 0.8224], ["O", 0.4242, 0.248, 0.8697], ["O", 0.1713, 0.8428, 0.9588], ["O", 0.0467, 0.3979, 0.6572], ["Ge", 0.2399, 0.7479, 0.9403], ["O", 0.4297, 0.0568, 0.6657], ["Ge", 0.7962, 0.2499, 0.6985], ["Ge", 0.6953, 0.2774, 0.7997], ["Ge", 0.5596, 0.3726, 0.7538], ["Ge", 0.5185, 0.347, 0.6309], ["O", 0.1374, 0.938, 0.6596], ["O", 0.3049, 0.6693, 0.9618], ["O", 0.6513, 0.2842, 0.9637], ["O", 0.6302, 0.4398, 0.7212], ["O", 0.3552, 0.475, 0.9182], ["O", 0.4453, 0.5161, 0.7162], ["Ge", 0.7411, 0.7885, 0.6389], ["Ge", 0.3464, 0.3455, 0.9455], ["O", 0.3703, 0.1784, 0.6201], ["O", 0.8128, 0.6959, 0.6209], ["O", 0.1693, 0.5774, 0.8096], ["O", 0.4293, 0.8602, 0.7039], ["O", 0.5092, 0.4848, 0.6152], ["O", 0.6538, 0.2929, 0.7655], ["Ge", 0.9788, 0.4611, 0.9276], ["O", 0.0923, 0.1747, 0.6652], ["O", 0.255, 0.3682, 0.8686], ["O", 0.6275, 0.1426, 0.7116], ["O", 0.2136, 0.3561, 0.9637], ["O", 0.6701, 0.856, 0.6127], ["O", 0.3566, 0.6511, 0.6157], ["O", 0.9055, 0.9731, 0.9164], ["O", 0.4111, 0.8332, 0.8058], ["Ge", 0.5503, 0.7015, 0.8383], ["O", 0.8819, 0.6321, 0.7443], ["O", 0.5075, 0.5145, 0.9637], ["O", 0.2034, 0.2185, 0.9179], ["O", 0.3759, 0.8445, 0.916], ["O", 0.9293, 0.0419, 0.817], ["O", 0.6707, 0.8734, 0.8398], ["O", 0.3266, 0.1846, 0.9604], ["Ge", 0.8914, 0.3374, 0.6376], ["O", 0.546, 0.1374, 0.9105], ["Ge", 0.0389, 0.4339, 0.7915], ["Ge", 0.9818, 0.9451, 0.8382], ["Ge", 0.2791, 0.1508, 0.7243], ["O", 0.8995, 0.172, 0.7033], ["O", 0.3243, 0.4517, 0.6641], ["Ge", 0.256, 0.7329, 0.6978], ["O", 0.1602, 0.8139, 0.7716], ["O", 0.6897, 0.8207, 0.9626], ["O", 0.6617, 0.3376, 0.6176], ["O", 0.3314, 0.0251, 0.7229], ["O", 0.4635, 0.9337, 0.6218], ["O", 0.1235, 0.733, 0.717], ["O", 0.8057, 0.643, 0.9621], ["Ge", 0.4972, 0.7929, 0.63], ["Ge", 0.2928, 0.9351, 0.6446], ["O", 0.4983, 0.6744, 0.8732], ["Ge", 0.5353, 0.4366, 0.8137], ["Ge", 0.0187, 0.1795, 0.7277], ["O", 0.3406, 0.2394, 0.6935], ["O", 0.4563, 0.0073, 0.857], ["O", 0.8076, 0.4015, 0.9137], ["O", 0.0298, 0.8463, 0.817]]}, "definitions": "The barrier for holes is the channel's valence edge less the insulator's, and that for electrons is the insulator's conduction edge less the channel's. By our own rule, the glass's valence edge passes over one filled level for every 20 anions, which in oxides usually puts it 0.2 to 0.7 eV under the highest, and with nitrogen can put it further. Its conduction edge passes over up to as many empty levels that are spread over fewer than ten atoms.", "run_times": ["r²SCAN and HSE06 on the channel's crystal in our DFT code (4 atoms): 11 s on 16 vCPUs (Intel Xeon).", "melt, quench and vibrations of the glass with PET-MAD, 6 runs (112 atoms): 1,590 to 2,418 s each on 4 vCPUs (AMD EPYC, Intel Xeon).", "r²SCAN relaxation of the glass in our DFT code, 6 runs (112 atoms): 194 to 438 s each on 16 vCPUs (AMD EPYC, Intel Xeon).", "levels of the glass in our DFT code, once with HSE06 and twice with dielectric-dependent PBE0, 6 runs (112 atoms): 429 to 1,255 s each on 16 vCPUs (AMD EPYC, Intel Xeon).", "melt and quench of the insulator on the channel with PET-MAD, 10 runs (295 atoms): 761 to 1,491 s each on 16 vCPUs (AMD EPYC, Intel Xeon).", "r²SCAN relaxation of the stack in our DFT code, 10 runs (385 atoms): 508 to 1,031 s each on 16 vCPUs (AMD EPYC, Intel Xeon)."]}